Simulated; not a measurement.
{"formula": "Zn2Ge2AsP3", "space_group": "C2", "property": "Seebeck coefficient against doping and temperature", "of": {"carriers": "electrons"}, "method": {"name": "Boltzmann equation at a constant relaxation time, on HSE06's bands with spin–orbit coupling, as our own script fitted them to its levels and r²SCAN's", "program": "The DFT code and BoltzTraP2 26.3.1"}, "notes": ["BoltzTraP2 interpolated the bands from 583 k-points that symmetry leaves distinct, and misses further points near the edges by about 2 meV.", "Each mass is that of one parabolic band with as many electrons and the same conductivity or Seebeck coefficient.", "The values without an axis are for grains of all orientations side by side. In so low a symmetry the axes are the conductivity's principal ones, which are found anew at each doping and temperature.", "While one sign of carrier conducts, the coefficient depends on how the relaxation time changes with energy, and not on its length. The second set of values has scattering in proportion to the density of states, which in doped crystals missed measurements by more, nearly always falling short, and sometimes had the wrong sign.", "Doping only moves the Fermi level in the static crystal's bands, which is crude at 10²¹ per cm³. Phonon drag and polarons are left out, and whether the crystal can be so doped or so heated isn't calculated.", "The remaining notes are on the crystal's structure and ground state.", "The gap in r²SCAN is typically 20 to 30% too narrow, by our tests."], "caution": "Some of these results are doubtful; see the notes after them.", "structure": {"cell": {"a": 12.142, "b": 5.493, "c": 5.511, "beta": 116.76}, "sites": [["Zn", "4c", 0.1291, 0, 0.8699], ["Ge", "4c", 0.1263, 0.5134, 0.381], ["As", "2a", 0, 0.2564, 0], ["P", "2b", 0, 0.7553, 0.5], ["P", "4c", 0.2501, 0.2594, 0.7441]], "relaxed_in": "r²SCAN", "starting_structure": "a calculated one from the Open Quantum Materials Database"}, "values": {"net_doping_per_cm3": [1e+18, 1e+19, 1e+20, 1e+21], "seebeck_coefficient_microvolt_per_K": {"300 K": [-518, -323, -154, -56], "600 K": [-636, -438, -250, -105], "900 K": [-703, -505, -312, -143]}, "seebeck_coefficient_with_scattering_by_density_of_states_microvolt_per_K": {"300 K": [-434, -244, -97, -22], "600 K": [-551, -355, -174, -48], "900 K": [-617, -419, -229, -76]}, "seebeck_coefficient_by_axis_microvolt_per_K": {"best conducting": {"300 K": [-514, -320, -149, -49], "600 K": [-625, -427, -239, -96], "900 K": [-690, -492, -298, -135]}, "second": {"300 K": [-513, -319, -155, -60], "600 K": [-640, -443, -256, -110], "900 K": [-710, -512, -318, -148]}, "third": {"300 K": [-529, -334, -161, -59], "600 K": [-646, -449, -260, -109], "900 K": [-713, -515, -320, -146]}}, "conductivity_over_relaxation_time_1e18_per_ohm_m_s": {"300 K": [0.072, 0.72, 6.8, 66], "600 K": [0.068, 0.68, 6.7, 64], "900 K": [0.065, 0.65, 6.4, 60]}, "conductivity_over_relaxation_time_by_axis_1e18_per_ohm_m_s": {"best conducting": {"300 K": [0.091, 0.9, 8.5, 69], "600 K": [0.081, 0.8, 7.8, 66], "900 K": [0.072, 0.72, 7.1, 62]}, "second": {"300 K": [0.067, 0.66, 6.1, 64], "600 K": [0.063, 0.63, 6.2, 63], "900 K": [0.061, 0.61, 6.1, 60]}, "third": {"300 K": [0.059, 0.6, 5.9, 64], "600 K": [0.061, 0.61, 6.1, 62], "900 K": [0.061, 0.61, 6.1, 59]}}, "undoped_seebeck_coefficient_microvolt_per_K": {"900 K": -65}, "undoped_seebeck_coefficient_with_scattering_by_density_of_states_microvolt_per_K": {"900 K": 310}, "undoped_seebeck_coefficient_by_axis_microvolt_per_K": {"best conducting": {"900 K": -104}, "second": {"900 K": -35}, "third": {"900 K": -52}}, "undoped_conductivity_over_relaxation_time_1e18_per_ohm_m_s": {"900 K": 0.00019}, "undoped_conductivity_over_relaxation_time_by_axis_1e18_per_ohm_m_s": {"best conducting": {"900 K": 0.00021}, "second": {"900 K": 0.00019}, "third": {"900 K": 0.00019}}, "undoped_carriers_of_each_sign_per_cm3": {"900 K": 1600000000000000.0}, "fermi_level_above_the_conduction_band_bottom_eV": {"300 K": [-0.08, -0.02, 0.06, 0.24], "600 K": [-0.23, -0.11, 0.02, 0.23], "900 K": [-0.41, -0.23, -0.05, 0.2]}, "conductivity_mass_in_electron_masses": {"300 K": [0.39, 0.39, 0.41, 0.43], "600 K": [0.41, 0.41, 0.42, 0.44], "900 K": [0.43, 0.44, 0.44, 0.47]}, "seebeck_mass_in_electron_masses": {"300 K": [1.2, 1.2, 1.4, 1.9], "600 K": [1.5, 1.5, 1.6, 1.9], "900 K": [1.7, 1.7, 1.7, 1.9]}, "highest_power_factor_over_relaxation_time_1e10_W_per_m_K2_s": {"300 K": 21, "600 K": 70, "900 K": 120}, "doping_at_that_power_factor_per_cm3": {"300 K": 7e+20, "600 K": 1e+21, "900 K": 1e+21}, "seebeck_coefficient_at_that_power_factor_microvolt_per_K": {"300 K": -66, "600 K": -105, "900 K": -143}, "with_a_coefficient_of_at_least_100_microvolt_per_K": {"highest_power_factor_over_relaxation_time_1e10_W_per_m_K2_s": {"300 K": 19}, "doping_at_that_power_factor_per_cm3": {"300 K": 3e+20}, "seebeck_coefficient_at_that_power_factor_microvolt_per_K": {"300 K": -101}}, "gap_of_these_bands_eV": 1.76}, "ground_state": {"method": "r²SCAN", "program": "dft", "energy_above_hull_meV_per_atom": 4, "magnetic_order": "none"}, "notes_on_the_results": {"notes": ["The bands are r²SCAN's, corrected by a fit to HSE06's own levels at 51 k-points. Near the edges the fit misses a point that is left out of it by about 6 meV, on average.", "The bands have a gap of 1.76 eV, against a gap of 1.32 eV in r²SCAN with spin–orbit coupling.", "Within 0.3 eV of their bottom, the conduction bands have minima at a point near k = (1, 0.11, 0) (2 valleys), at a point near k = (0.86, 0, 0.12) (2 valleys, 0.01 eV higher), at the zone-boundary point k = (0.5, 0.5, −0.5) (2 valleys, 0.03 eV higher), at the zone-boundary point k = (1, 0, 0) (one valley, 0.08 eV higher) and further off at other points. Here k is in the reciprocal axes of the conventional cell. Valleys with a barrier of under 15 meV between them count as one.", "The undoped values hang on the gap, and the coefficient above all on the assumption that electrons and holes have the same relaxation time. At 900 K the two sets disagree even in its sign, so the bands alone don't settle it. At 900 K they hold only for a perfect crystal, since a real one's defects can outnumber so few carriers. At 900 K the coefficient can be tens of μV/K off, since the sums count no state over 18 kT from the Fermi level. At 300 and 600 K the gap is too wide for the sums to give them.", "The highest power factor is sought among the dopings of 10¹⁷ to 10²¹ per cm³ that give the coefficient the carriers' own sign, and leave the Fermi level within 0.5 eV of the gap. At 600 and 900 K it is still rising at one of those limits. At 300 K its coefficient is under 100 μV/K in size, so the carriers' own conduction of heat would leave a poor thermoelectric."], "on_the_method": {"known_error": "In our only tests with gaps over 1 eV in r²SCAN, on three oxides and TiCoSb, whose gaps reach 2.2 eV, it fell short of all 14 measured coefficients, typically by a third."}}, "run_times": {"this_property": ["r²SCAN+SOC single point with band energies, 8 runs (8 atoms, 60 k-points): from 10 s (bands at 8 k-points) to 39 s (bands at 149 k-points) on 16 vCPUs (AMD EPYC), summing to 3.3 min.", "Gaussian-process model of a hybrid's correction to the bands, 3 runs: 3 to 5 s each on 4 vCPUs (AMD EPYC), summing to 13 s.", "HSE06+SOC single point with band energies, 2 runs (8 atoms, 32 k-points, light settings): 2.2 min (bands at 17 k-points) and 3.1 min (bands at 21 k-points) on 16 vCPUs (AMD EPYC).", "BoltzTraP2, band interpolation and Boltzmann transport (8 atoms, 16 bands, 583 irreducible k-points): 11 s on 4 vCPUs (AMD EPYC).", "BoltzTraP2, band interpolation and search for valleys (8 atoms, 16 bands, 583 irreducible k-points): 9 s on 4 vCPUs (AMD EPYC).", "Together these used 2.3 vCPU-hours."]}}